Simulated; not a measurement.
{"formula": "Pu(NO2)3", "space_group": "R3m", "property": "altermagnetism and spin splitting", "method": {"name": "r²SCAN+U (U = 1 eV on Pu)", "program": "dft", "known_error": "Its classing of a given order agreed with a second analysis for all 137 antiferromagnets in our tests, so it is as sure as the calculated order and structure."}, "notes": ["These values belong to the calculated collinear order, which may well not be the real one, and another order would have others.", "The values leave out spin–orbit coupling.", "The remaining notes are on the crystal's structure and ground state.", "The moments on plutonium are the spins alone, without the orbital moment, which opposes the spin and is usually as large or larger. The real moments on plutonium, and their order, may be quite different, or they may vanish. With five 5f electrons plutonium's real moment is about 1 μB at most, and with six it is zero, so a larger spin here doesn't mean a larger real moment.", "With spin–orbit coupling a gap in r²SCAN+U is usually too narrow, so it needn't be nearer the real one than the gap without.", "r²SCAN+U can choose the wrong magnetic order, or give one to a crystal that really has none."], "caution": "The crystal's structure or ground state is in some doubt; see the notes after the results.", "values": {"is_altermagnet": false, "largest_spin_moment_within_a_sphere_μB": 4.52}, "structure": {"cell": {"a": 10.197, "c": 4.202}, "sites": [["Pu", "3a", 0, 0, 0], ["N", "9b", 0.155, 0.845, 0.445], ["O", "9b", 0.0842, 0.9158, 0.4957], ["O", "9b", 0.1932, 0.8068, 0.6938]], "relaxed_in": "r²SCAN+U (U = 1 eV on Pu)", "starting_structure": "a calculated one from the Open Quantum Materials Database"}, "ground_state": {"method": "r²SCAN+U", "program": "dft", "energy_above_hull_meV_per_atom": 227, "magnetic_order": "antiferromagnetic"}, "notes_on_the_results": {"notes": ["In the calculated order, spins are parallel out to 4.20 Å, and opposed in 2/3 of the Pu–Pu pairs at 6.05 Å and in 2/3 at 6.52 Å. The real crystal's pattern can be another.", "It isn't an altermagnet, since a translation takes one spin's atoms to the other's, which makes the two spins' bands the same at every k-point. None of the orders that were searched is one.", "The remaining notes are on the crystal's structure and ground state.", "An order of the f orbitals shifts atoms by up to 0.07 Å, which is averaged out in the structure that is given."]}}